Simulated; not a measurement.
{"formula": "Fe2CoB2", "space_group": "Immm", "property": "magnetocrystalline anisotropy and orbital moments", "method": {"name": "r²SCAN with spin–orbit coupling, in the projected form, by second variation, summed by tetrahedra", "program": "dft", "known_error": "On 20 ferromagnetic metals in our tests, given their measured structures and orders, it had the measured easy direction for 16 and the anisotropy constant within a factor of two for 10, but another order can reverse its sign. r²SCAN has no unique form for spins that can tilt. On 60 random magnets with small cells, in the DFT code but with smearing, older PAW data and coarser k-meshes, the spin–orbit part in its multicollinear form, which we trust less, differed from the projected form's by a median of 21%, and had the other sign for 6. In the projected form, second variation came within 10% of self-consistent runs for 56 of the 58 of those that had both."}, "notes": ["The anisotropy is for 0 K, and includes the dipolar energy. We haven't tested the orbital moments against measurements.", "The remaining notes are on the crystal's structure and ground state.", "r²SCAN puts the magnetic metals Cr, Fe and Co too low in energy beside many of their compounds, so one that has been made can seem unstable, most of all where that element is among its competing phases.", "r²SCAN can give a metal moments that are too large, or that the real one lacks, and can choose the wrong order."], "caution": "Some of these results are doubtful; see the notes after them.", "structure": {"cell": {"a": 3.057, "b": 4.369, "c": 6.496}, "sites": [["Fe", "4i", 0, 0, 0.2984], ["Co", "2b", 0, 0.5, 0.5], ["B", "4g", 0, 0.2987, 0]], "relaxed_in": "r²SCAN", "starting_structure": "a calculated one from the Alexandria database"}, "values": {"anisotropy_constant_MJ_per_m3": 0.043, "anisotropy_energy_meV_per_magnetic_atom": 0.0039, "hard_axis": "c", "direction_is_clear_of_the_k_point_error": false, "spin_magnetisation_T": 1.48, "orbital_moments_μB": {"spins along b": {"Fe": 0.039, "Co": 0.049, "B": -0.002}, "spins along a": {"Fe": 0.046, "Co": 0.055, "B": -0.001}}}, "ground_state": {"method": "r²SCAN", "program": "dft", "energy_above_hull_meV_per_atom": 89, "magnetic_order": "ferromagnetic"}, "notes_on_the_results": {"notes": ["Spin–orbit coupling is added to the collinear state by second variation. In r²SCAN the spin moments within atomic spheres are Fe 2.40, Co 1.08, B −0.09 μB. The magnetic atoms are taken to be those of Fe and Co.", "The easiest direction comes out as b. Spins along a cost 0.0039 meV per magnetic atom more, and along c, the hardest, 0.1442. The barrier between the first two is K = 0.043 MJ/m³, to within about 0.038 from the k-points and how they are summed. K is too near its error, so which direction is easier isn't settled.", "In meV per magnetic atom, the energy along a less that along b is made of −0.0029 from spin–orbit coupling in second variation with smearing, −0.0010 from removing the smearing and +0.0078 from the dipolar fields between the atoms (without a sample's shape). Half the change in each element's spin–orbit energy is Fe +0.0006, Co −0.0036, B −0.0001. That splits what two elements cause together equally between them, and would add up to the first part if second order were exact.", "Orbital moments are means over a site's atoms, projected on orthogonalised (Löwdin) atomic orbitals, in second variation, and positive where parallel to the atom's spin.", "The anisotropy field 2|K|/M would be 0.073 T and the hardness 0.16, but no field, magnetic hardness or energy product is given as a value, since K's sign isn't settled.", "The dipolar part is summed over the spin density of the run without spin–orbit coupling. It leaves out each atom's field on itself, taking an atom to be all the points that lie nearest to it. With touching spheres as the atoms, it would be +0.0075 meV per magnetic atom, in place of +0.0078.", "In its projected form, r²SCAN sees the spin density only along the direction that is being tested, so a tilt of the spins away from that direction has no exchange field.", "The finest k-mesh has 8,640 points. The directions' energies are summed on it by tetrahedra, which have no smearing but converge more slowly with the k-mesh. The density, the spin and orbital moments and the elements' shares have a Gaussian smearing of 0.1 eV. The PAW data and the cutoff, of 561 eV, are the defaults of the DFT code."]}, "run_times": {"this_property": ["r²SCAN single point (5 atoms, 1,080 k-points, spin-polarised): 17 s on 4 vCPUs (Intel Xeon).", "NumPy and SciPy, dipolar sum over the spin density: 2 s on 4 vCPUs (Intel Xeon).", "r²SCAN single point with force-theorem magnetic anisotropy, continued from the converged state (5 atoms, 1,080 k-points, 8,640-point k-mesh for the non-self-consistent bands, spin-polarised): 1.8 min on 4 vCPUs (Intel Xeon).", "Together these used 8.3 vCPU-minutes."]}}